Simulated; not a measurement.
{"formula": "SrCu3Rh4O12", "space_group": "Im-3", "property": "band gap", "method": {"name": "HSE06, without phonons or spin–orbit coupling", "program": "The DFT code, with its own PAW data", "known_error": "We have no test on such magnets, and in our tests on 44 magnetic insulators of 3d metals HSE06 missed the measured gap by 0.7 eV on average."}, "notes": ["In our tests on eight semiconductors of Ru or Ir, HSE06's gaps were 0.3 eV wider than measured on average, and r²SCAN's were the nearer in six.", "An atomic sphere holds only a third to three quarters of a 4d or 5d ion's spin.", "The remaining notes are on the crystal's structure and ground state.", "r²SCAN binds monovalent Cu in oxides too weakly against divalent Cu and the metal, by about 0.1 eV for each Cu atom in our test against measurement. So it makes Cu₂O unstable against CuO and Cu, though the real one is stable.", "Without a U, r²SCAN can turn an insulating oxide or halide with moments into a metal.", "r²SCAN can give a metal moments that are too large, or that the real one lacks, and can choose the wrong order."], "caution": "Some of these results are doubtful; see the notes after them.", "values": {"band_gap_eV": 0.14, "gap_type": null, "least_direct_gap_eV": null, "sizes_of_the_largest_moments_within_atomic_spheres_μB": {"Rh": 0.5}}, "structure": {"cell": {"a": 7.417}, "sites": [["Sr", "2a", 0, 0, 0], ["Cu", "6b", 0, 0.5, 0.5], ["Rh", "8c", 0.25, 0.25, 0.25], ["O", "24g", 0, 0.1697, 0.315]], "relaxed_in": "r²SCAN", "starting_structure": "a calculated one from the Alexandria database"}, "ground_state": {"method": "r²SCAN", "program": "dft", "energy_above_hull_meV_per_atom": 2, "band_gap_eV": 0.0, "magnetic_order": "ferromagnetic"}, "notes_on_the_results": {"notes": ["By itself the majority spin has a gap of 1.05 eV, and the minority spin one of 0.14.", "The band edges were sought over the whole zone, but the least direct gap wasn't.", "HSE06's state is the lowest that the DFT code found in a search among other orbitals, spin states and valences, in the ground state's cell and magnetic order.", "It lies 5.1 meV per atom below the state that HSE06 reaches without a search, which has no gap.", "Atoms of Rh whose moments are alike in size in r²SCAN, at about 0.14 μB, have from 0.04 to 0.50 μB in it.", "Its electrons have less symmetry than the structure, which wasn't relaxed in that state.", "A distortion would probably widen the gap.", "The search can miss a lower state, and doesn't try orders of the charges or orbitals that need a larger cell.", "The gap is from a k-mesh of 125 points, and changes by under 1% on one of 343.", "HSE06's run for the gap ends with other moments than the ground state's: the moment on one Rh goes from 0.14 to 0.50 μB.", "HSE06 can hold up moments and open a false gap in a compound of a 4d or 5d metal that is really a metal, as many ruthenates and molybdates are."]}, "run_times": {"this_property": ["HSE06 single point (20 atoms, 5×5×5 k-mesh, spin-polarised): 2.1 min on 16 vCPUs (Intel Xeon).", "HSE06 search for a lower state of the electrons (20 atoms, 5×5×5 k-mesh, spin-polarised): 59 min on 16 vCPUs (Intel Xeon).", "HSE06 single point with a search for the band edges (20 atoms, 5×5×5 k-mesh, spin-polarised): 1.9 min on 16 vCPUs (Intel Xeon).", "HSE06 single point with a search for the band edges, on a denser k-mesh (20 atoms, 7×7×7 k-mesh, spin-polarised): 7.5 min on 16 vCPUs (Intel Xeon).", "Together these used 19 vCPU-hours."]}}